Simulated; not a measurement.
{"formula": "C9H21P", "space_group": "P-1", "property": "spin–orbit splittings at the band edges", "method": {"name": "r²SCAN with spin–orbit coupling", "program": "dft", "known_error": "In our tests on 11 semiconductors with no atom heavier than tellurium, r²SCAN's split-off energies were typically 5% under the measured ones (in Carrier and Wei, arXiv:cond-mat/0403409), while its gaps are usually too narrow, and its spin splittings have had only one test against measurement (Sakano et al., arXiv:1205.3005)."}, "notes": ["The bands, and so the gap, were made self-consistent with spin–orbit coupling, with no atom moved.", "The crystal has an inversion, which with time reversal keeps every level twofold, so no band's spins are split.", "Coordinates of k are in the reciprocal axes of the conventional cell.", "The remaining notes are on the crystal's structure and ground state.", "In a crystal of molecules, the gap in r²SCAN+rVV10 was typically 35 to 45% narrower than by G₀W₀ in our tests."], "values": {"r²SCAN_gap_without_the_coupling_eV": 4.8, "r²SCAN_gap_with_the_coupling_eV": 4.8, "valence_top_at": "near k = (0.5, −0.25, 0.17)", "conduction_bottom_at": "near k = (0.17, 0.46, −0.25)", "valence_spin_splitting_meV": 0, "valence_spin_splitting_coefficient_α_eV_Å": 0, "conduction_spin_splitting_meV": 0, "conduction_spin_splitting_coefficient_α_eV_Å": 0}, "structure": {"cell": {"a": 5.468, "b": 7.825, "c": 11.693, "alpha": 95.89, "beta": 94.71, "gamma": 93.36}, "sites": [["C", "2i", 0.0079, 0.0949, 0.2414], ["C", "2i", 0.0288, 0.5384, 0.7519], ["C", "2i", 0.2216, 0.3258, 0.4367], ["C", "2i", 0.2255, 0.3823, 0.9109], ["C", "2i", 0.2385, 0.5419, 0.8469], ["C", "2i", 0.2491, 0.1015, 0.1844], ["C", "2i", 0.2559, 0.1855, 0.517], ["C", "2i", 0.2821, 0.9336, 0.1106], ["C", "2i", 0.4727, 0.2291, 0.6078], ["H", "2i", -0.0003, -0.0153, 0.2921], ["H", "2i", 0.0269, 0.4191, 0.6936], ["H", "2i", 0.0557, 0.3728, 0.9535], ["H", "2i", 0.0864, 0.1637, 0.559], ["H", "2i", 0.1484, 0.9298, 0.8245], ["H", "2i", 0.1494, 0.4636, 0.2112], ["H", "2i", 0.1392, 0.9101, 0.0386], ["H", "2i", 0.2057, 0.4498, 0.4879], ["H", "2i", 0.2356, 0.6579, 0.9078], ["H", "2i", 0.228, 0.2658, 0.8509], ["H", "2i", 0.2549, 0.2079, 0.1305], ["H", "2i", 0.2826, 0.0634, 0.4665], ["H", "2i", 0.2698, 0.8238, 0.161], ["H", "2i", 0.3798, 0.3826, 0.9764], ["H", "2i", 0.3843, 0.3419, 0.389], ["H", "2i", 0.4041, 0.129, 0.2505], ["H", "2i", 0.4146, 0.5532, 0.8088], ["H", "2i", 0.3564, 0.7546, 0.4335], ["H", "2i", 0.4604, 0.9352, 0.0749], ["H", "2i", 0.4501, 0.3495, 0.661], ["H", "2i", 0.4913, 0.1272, 0.6645], ["P", "2i", 0.0636, 0.7163, 0.6607]], "relaxed_in": "r²SCAN+rVV10", "starting_structure": "a measured one from the Crystallography Open Database"}, "ground_state": {"method": "r²SCAN+rVV10", "program": "dft", "energy_above_hull_meV_per_atom": 45, "magnetic_order": "none"}, "notes_on_the_results": {"notes": ["Without the coupling, neither edge is a threefold level that lies clear of the other bands, so no split-off energy is given.", "The remaining notes are on the crystal's structure and ground state.", "Its volume ends 7% smaller than in the measured structure from which it began. The calculation leaves out thermal and zero-point expansion."]}, "run_times": {"this_property": ["r²SCAN single point, 2 runs (62 atoms): 4 s (20 k-points) and 12 s (80 k-points) on 16 vCPUs (AMD EPYC).", "r²SCAN single point with band energies, 3 runs (62 atoms, 20 k-points): from 8 s (bands at 15 k-points) to 16 s (bands at 107 k-points) on 16 vCPUs (AMD EPYC), summing to 38 s.", "r²SCAN+SOC single point with band energies (62 atoms, 20 k-points, with a search for the band edges over many further k-points): 21 s on 16 vCPUs (AMD EPYC).", "Together these used 20 vCPU-minutes."]}}